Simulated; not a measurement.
{"formula": "YbAuBi", "space_group": "P6_3mc", "property": "optical response and colour of a metal", "method": {"name": "r²SCAN+rVV10", "program": "dft", "known_error": "In our tests on 21 metals, its reflectance near 633 nm missed the measured one by 4 percentage points in the median, but by 19 to 28 in copper, TiN and AuAl₂, and in an earlier test by 38 in VN."}, "notes": ["The spectrum is that of independent particles, without local fields or spin–orbit coupling. The free electrons' damping isn't calculated, but taken as 0.1 eV. The transitions between bands are smeared by 0.1 eV, and their lifetimes, which would smooth peaks and dips, are left out.", "A reflectance is a flat surface's at normal incidence, and the colour is that of its mirror reflection in daylight. They and ε are means over polarisations. The film is free-standing and has that mean ε, and the sunlight is AM1.5G. The sphere is far smaller than the wavelength, and a value for a range is a mean over photon energy.", "The lowest plasmon is taken as the first energy at which ε₁ rises through zero with an ε₂ under 2, or under 5 if that zero is sharp. The strongest peak of energy loss can lie far higher. Over 8 eV ε₁ often grazes zero, so the plasmon can be many eV wide, and another zero could have counted. Its energy hasn't been tested against measurement.", "The remaining notes are on the crystal's structure and ground state.", "A real form can lie above another if it is made at high pressure or temperature. DFT can also misrank two forms, as r²SCAN puts rutile above anatase, and hcp Co above bcc.", "r²SCAN binds trivalent Yb too weakly, by about 0.6 eV for each Yb atom beyond its usual error, and divalent YbCl₂ by 0.4, in our tests against measurement."], "caution": "The crystal's structure or ground state is in some doubt; see the notes after the results.", "structure": {"cell": {"a": 4.769, "c": 7.71}, "sites": [["Yb", "2a", 0, 0, 0], ["Au", "2b", "1/3", "2/3", 0.1679], ["Bi", "2b", "1/3", "2/3", 0.7754]], "relaxed_in": "r²SCAN+rVV10", "starting_structure": "a calculated one from the Materials Project"}, "values": {"unscreened_plasma_energy_of_free_electrons_eV": 1.83, "least_unscreened_plasma_energy_over_polarisations_eV": 1.45, "polarisation_of_plasmon_and_onset": "across c", "lowest_plasmon_eV": 12.23, "interband_onset_eV": null, "reflectance_percent": {"450 nm": 55, "550 nm": 50, "633 nm": 46, "650 nm": 46}, "permittivity_at_633_nm": {"ε1": 16, "ε2": 17}, "interband_ε2": {"0.5 eV": 30, "0.75 eV": 25, "1 eV": 19, "1.25 eV": 17, "1.5 eV": 13, "2 eV": 17, "3 eV": 24, "5 eV": 7.0}, "colour_CIELAB": {"L*": 76, "a*": -1, "b*": -5, "C*": 5}, "sunlight_absorbed_by_an_opaque_piece_percent": 52, "daylight_through_a_10_nm_film_percent": 20, "width_of_hyperbolic_range_eV": 0.0, "absorption_of_a_small_sphere_in_water_um2_per_um3": {"400 to 700 nm": 8.8, "700 to 1350 nm": 4.6}, "mean_interband_ε2_from_800_to_2500_nm": 20}, "ground_state": {"method": "r²SCAN+rVV10", "program": "dft", "energy_above_hull_meV_per_atom": 56, "magnetic_order": "none"}, "notes_on_the_results": {"notes": ["The free electrons' plasma energy is 1.83 eV (2.0 across c and 1.4 along c). The plasmon is given for light polarised across c, where the crystal conducts best. That polarisation's ε₁ first rises through zero at 0.28 eV, but with an ε₂ of 39 that is too damped to count as a plasmon. The lowest zero that is sharp, or has little loss, is the plasmon at 12.23 eV.", "Up to 8 eV, the mean ε₂ of the transitions between bands has local peaks of 31 at 0.5 eV and 25 at 2.7 eV. For light polarised across c, the ε₂ of the transitions between bands is already over 1 at 0.3 eV, the lowest energy that is looked at, so no onset is given. A clear window, in which it stays under 1 just above the plasmon, is looked for only where the plasmon lies under 5 eV.", "The absorption of a small sphere of it in water has no strong, clear peak between 0.5 and 5 eV, but rises to 76 μm² per μm³ by 5 eV. The sphere's plasmon needs ε₁ near −3.5 and a small ε₂.", "r²SCAN+rVV10 puts the filled d bands of Au too high, so any transitions from them begin too low, in a true metal by some tenths of an eV. Correlation, which makes the electrons of a narrow f band heavier, is left out, so the real plasma energies are probably lower. r²SCAN+rVV10 misplaces the f levels of Yb, so the transitions from or to them are unreliable.", "The remaining notes are on the crystal's structure and ground state.", "The crystal lies 56 meV per atom above another structure of this formula, one from our own calculations in space group F-43m.", "r²SCAN puts ytterbium's filled 4f states too high, which often closes a gap. In that functional the crystal's electrons nearly fill whole bands, so the real one may well be a semiconductor.", "Spin–orbit coupling takes the ground state's density of states at the Fermi level from 0.25 to 0.41 per eV per atom."]}, "run_times": {"this_property": ["r²SCAN+rVV10 single point with independent-particle optics (6 atoms, 486 k-points, 53 empty bands): 29 min on 4 vCPUs (AMD EPYC)."]}}